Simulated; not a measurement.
{"formula": "ScMnRuSi2", "space_group": "I-4m2", "property": "Bader charges", "method": {"name": "r²SCAN, with Bader's analysis of the density", "program": "our DFT code", "known_error": "In our tests on over 100 crystals, our DFT code's and VASP's mean charges of an element differed by 0.01 e in the median, and by about 0.3 e at most, in perchlorates, where our DFT code's match a calculation with all the electrons."}, "notes": ["A Bader charge is not an oxidation state: in a salt it's usually smaller, and in an alloy it also counts how the atoms share the space.", "Our own script averages the atoms' charges, and gives any maximum of the density on a bond between two like atoms of a non-metal or metalloid to those atoms.", "Electrons between the atoms, as in an electride, count as an atom's unless the density has a maximum there.", "The remaining notes are on the crystal's structure and ground state.", "r²SCAN can give a metal moments that are too large, or that the real one lacks, and can choose the wrong order."], "values": {"mean_charges_e": {"Sc": 1.63, "Mn": 0.38, "Ru": -1.16, "Si": -0.42}, "mean_basin_volumes_Å3": {"Sc": 11.4, "Mn": 12.1, "Ru": 19.8, "Si": 16.7}}, "structure": {"cell": {"a": 3.88, "c": 10.178}, "sites": [["Sc", "2a", 0, 0, 0], ["Mn", "2c", 0, 0.5, 0.25], ["Ru", "2d", 0, 0.5, 0.75], ["Si", "4e", 0, 0, 0.3848]], "relaxed_in": "r²SCAN", "starting_structure": "a calculated one from the Alexandria database"}, "ground_state": {"method": "r²SCAN", "program": "our DFT code", "energy_above_hull_meV_per_atom": 18, "magnetic_order": "ferromagnetic"}, "run_times": {"this_property": ["Our DFT code, r²SCAN single point with Bader charges (5 atoms, 1,125 k-points, spin-polarised): 59 s on 4 vCPUs (AMD EPYC)."]}}